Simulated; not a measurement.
{"formula": "CoRhF6", "space_group": "P-1", "property": "electronic permittivity and Born charges", "method": {"name": "HSE06 perturbation theory, with the ions held, on the structure from r²SCAN+U (U = 2.3 eV on Co), in its magnetic order", "program": "dft", "known_error": "In our tests of HSE06 on 15 magnetic insulators, beside four in which it gave no value or didn't finish, the electronic permittivity was typically 6% from the measured one, and no crystal's mean error was much over 10%, except in two compounds of Eu, whose values were 20 and 51% too high, but no tested crystal had a moment on a 4d or 5d metal."}, "notes": ["The indices and the reflectance, at normal incidence, hold well below the gap and above the vibrations, and the polarisability is by Clausius and Mossotti's relation. A single permittivity is a mean over directions, and the single index and the reflectance follow from the mean electronic permittivity. The principal indices are listed lowest first, and the birefringence is their spread.", "Tensors have x along a and y in the plane of a and b, and a Born tensor is that of the atom at its site's listed position, with a row for each direction of the field. An element's sites are numbered in the structure's order.", "The structure's stability wasn't tested in HSE06.", "The remaining notes are on the crystal's structure and ground state.", "r²SCAN+U can choose the wrong magnetic order, or give one to a crystal that really has none.", "With a U, an order of the d orbitals can distort a crystal far more than it really does."], "caution": "Some of these results are doubtful; see the notes after them.", "structure": {"cell": {"a": 4.939, "b": 4.99, "c": 5.335, "alpha": 62.79, "beta": 62.55, "gamma": 60.72}, "sites": [["Co", "1a", 0, 0, 0], ["Rh", "1h", 0.5, 0.5, 0.5], ["F", "2i", 0.1134, 0.7377, 0.7444], ["F", "2i", 0.2597, 0.5972, 0.2551], ["F", "2i", 0.3981, 0.1069, 0.7483]], "relaxed_in": "r²SCAN+U (U = 2.3 eV on Co)", "starting_structure": "a calculated one from the Open Quantum Materials Database"}, "values": {"electronic_permittivity": 3.76, "refractive_index": 1.94, "principal_refractive_indices": [1.758, 1.854, 2.179], "birefringence": 0.421, "reflectance_below_the_gap": 0.102, "electronic_polarisability_Å3_per_formula_unit": 11.1, "electronic_permittivity_tensor": [[3.9, -0.46, 0.67], [-0.46, 3.46, -0.2], [0.67, -0.2, 3.92]], "born_charges_e": [{"site": "Co", "mean": 2.41, "tensor": [[2.34, -0.29, -0.27], [0.61, 2.21, 0.17], [-0.13, 0.16, 2.7]]}, {"site": "Rh", "mean": 4.07, "tensor": [[4.23, 0.16, 0.3], [-0.72, 3.83, 0.36], [0.52, 0.27, 4.15]]}, {"site": "F1", "mean": -1.12, "tensor": [[-0.62, 0.29, 0.13], [0.21, -1.52, -0.95], [0.1, -0.85, -1.21]]}, {"site": "F2", "mean": -1.07, "tensor": [[-1.56, 0.26, -0.78], [0.35, -0.55, 0.17], [-0.9, 0.16, -1.11]]}, {"site": "F3", "mean": -1.05, "tensor": [[-1.11, -0.48, 0.63], [-0.5, -0.94, 0.52], [0.61, 0.47, -1.1]]}]}, "ground_state": {"method": "r²SCAN+U", "program": "dft", "energy_above_hull_meV_per_atom": 0, "magnetic_order": "antiferromagnetic", "kind_of_order_is_decided_in_this_method": false}, "notes_on_the_results": {"notes": ["Where the gap without exact exchange is narrow or closed, as it is here, HSE06's electronic permittivity can be far off.", "The remaining notes are on the crystal's structure and ground state.", "The crystal's relaxation began in space group R-3 with 8 atoms in the primitive cell, and didn't keep that symmetry.", "The crystal has moments on Rh, which has no U, and in our tests on such compounds so narrow a gap in r²SCAN+U was typically a seventh of HSE06's.", "The ground state leaves out spin–orbit coupling, which is strong on Rh, and can change or remove the moments, and with them the order and any gap."]}, "run_times": {"this_property": ["HSE06 single point (16 atoms, 48 k-points, spin-polarised): 19 min on 16 vCPUs (AMD EPYC).", "HSE06 DFPT permittivity and Born charges with their ground state (16 atoms, 48 k-points, further k-points of its own for the field's response, spin-polarised): 14 min on 32 vCPUs (AMD EPYC).", "Together these used 13 vCPU-hours."]}}